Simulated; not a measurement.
{"formula": "Sr2Pt6SnSi", "space_group": "C2/m", "property": "Bader charges", "method": {"name": "r²SCAN, with Bader's analysis of the density", "program": "our DFT code", "known_error": "In our tests on over 100 crystals, our DFT code's and VASP's mean charges of an element differed by 0.01 e in the median, and by about 0.3 e at most, in perchlorates, where our DFT code's match a calculation with all the electrons."}, "notes": ["Sites are numbered by element in the order of the structure's list, and are given only where an element's atoms differ by 0.05 e or more.", "A Bader charge is not an oxidation state: in a salt it's usually smaller, and in an alloy it also counts how the atoms share the space.", "Our own script averages the atoms' charges, and gives any maximum of the density on a bond between two like atoms of a non-metal or metalloid to those atoms.", "Electrons between the atoms, as in an electride, count as an atom's unless the density has a maximum there.", "The values leave out spin–orbit coupling."], "structure": {"cell": {"a": 12.008, "b": 5.597, "c": 8.379, "beta": 129.94}, "sites": [["Sr", "4i", 0.2525, 0, 0.7995], ["Pt", "4i", 0.2545, 0, 0.3801], ["Pt", "8j", 0.0245, 0.2499, 0.2907], ["Sn", "2a", 0, 0, 0], ["Si", "2d", 0, 0.5, 0.5]], "relaxed_in": "r²SCAN", "starting_structure": "a calculated one from the Alexandria database"}, "values": {"mean_charges_e": {"Sr": 1.49, "Pt": -0.85, "Sn": 0.69, "Si": 1.42}, "charges_of_unlike_sites_e": {"Pt1": -0.76, "Pt2": -0.89}, "mean_basin_volumes_Å3": {"Sr": 19.0, "Pt": 24.7, "Sn": 19.8, "Si": 9.9}}, "ground_state": {"method": "r²SCAN", "program": "our DFT code", "energy_above_hull_meV_per_atom": 84, "magnetic_order": "none"}, "run_times": {"this_property": ["Our DFT code, r²SCAN single point with Bader charges (10 atoms, 486 k-points): 29 s on 16 vCPUs (Intel Xeon)."]}}